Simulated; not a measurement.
{"step": "RhF6* + Al* → RhF5* + AlF*", "face": "Rh(111)", "about": "Part of a network of reactions for the thermal atomic layer deposition of Rh on itself. The slab was cut from the crystal at rev-vdW-DF2's lattice (a = 3.811 Å), and is 6.6 Å thick, with its lowest 50% of atoms held. In rev-vdW-DF2's tests of this slab with Cl, CO and an adatom, a finer k-mesh than the energies' moved an energy of adsorption by up to 0.01 eV (0.6%), a wider cell (where the site was the same) by 0.04 eV (2.1%), and more held layers by 0.06 eV (3.0%), where the percentages are of those energies' mean size. The clean slab has no moment in rev-vdW-DF2, but r²SCAN+rVV10 has a magnetic state that is 3 meV an atom lower, which isn't used.", "method": "Plane-wave PAW DFT in our DFT code. rev-vdW-DF2 made the structures and vibrations, from starts that learned potentials proposed, and r²SCAN+rVV10, optB88-vdW and RPBE are single points on those structures. optB88-vdW is close kin to rev-vdW-DF2, so their agreement shows little, and RPBE has no dispersion, so it binds large fragments too weakly. A star marks what is adsorbed. Each fragment is alone in its cell on a clean face, where a film that grows is crowded and rough. Energies are electronic, with no zero-point energy unless they say so. The slab is Rh64, with its lowest 32 atoms held, in a cell of 1.01 nm² by 25 Å, with a dipole correction. Its k-mesh is 2×2 shifted for structures and 3×3 shifted for energies, which are extrapolated from a Gaussian smearing of 0.2 eV. Each energy had a search for lower electronic states. rev-vdW-DF2's also tested for a magnet, and the other methods have spin only where it found one. Wavenumbers are with the slab held still, so by the reduced mass the stretch of a bond to one of its atoms is too low, by up to about half where that atom is much the lighter. Reactants and products are each at their lowest found, and apart, from runs that aren't among those timed here. For a metal complex that any cycle doses, a whole silane, H2, O2, O3 and N2O, that is only among the forms in which it lands from the gas. Atoms count as bonded within 1.22 times the sum of their covalent radii plus 0.1 Å, and hollows of different stacking aren't told apart.", "search": "The learned potential PET-MAD began 18 scans and 40 guesses with the bonds half made, and refined the lowest, which it also tried at 24 other places. Another learned potential climbed from 32 copies of the lowest tops. DFT tried 2 of the lowest paths, and a lower one may exist. Moves between sites and conformers are taken to be faster than the step. One calculator jumped between all these structures, which is the likely cause of any warning on its trajectory's energy.", "known_errors": ["Against 15 barriers of small molecules on Ru, Rh, Ir and NiAl, derived from measurements (three are those of functionals that match molecular beams, one of them RPBE), the mean absolute error was 0.41 eV (46% of the mean size) in rev-vdW-DF2, 0.50 (55%) in r²SCAN+rVV10, 0.35 (39%) in optB88-vdW and 0.16 (18%) in RPBE. On average rev-vdW-DF2 put the 7 from the gas 0.56 eV (77%) too low, the 5 splittings on the surface 0.29 eV (31%) too low and the 3 recombinations 0.28 eV (22%) too high. In rev-vdW-DF2, 29 differences between them of over 0.2 eV (0.87 on average) were 58% off, and 86% had the right sign. So rev-vdW-DF2 missed our pass mark (0.2 eV and 25%, with differences under 50% off and 85% right in sign). RPBE met it. Trends between faces are barely tested. No measured case had a halogen, a precursor or a large ligand, or was on Mo or a silicide.", "In all 26 whole reactions that were checked against tabulated enthalpies (of metal halides, carbonyls and RuO₄), all four methods put the way from the gaseous precursor to the film too far uphill, by a mean 1.6 to 1.9 eV a molecule (47% to 57% of the mean size). Their spread doesn't show this error, and how it's shared among the steps is unknown.", "A random 162 steps were searched again on PET-MAD alone, about three times as hard and from another seed. In rev-vdW-DF2 its top was over 0.1 eV lower (about 14% of a typical barrier) in 24, and that much higher in 11. Only 10 of the lower ones were converged saddles that lead to the products, and those were at most 0.5 eV lower.", "As a test of the program alone, VASP made r²SCAN+rVV10 single points on the same structures for 1099 steps of smaller fragments without spin. Its barriers differed from our DFT code's by a mean 0.004 eV (0.6% of their mean size), and by at most 0.03."], "outcome": "The top is a saddle that was converged on DFT's forces, with a negative curvature along its mode. DFT relaxations from its two sides gave the structures before and after it. Those could stop at 0.05 eV/Å, so either may be a shelf and no true minimum.", "top_above_the_reactants_eV": {"rev-vdW-DF2": 0.16, "r²SCAN+rVV10": 0.08, "optB88-vdW": 0.13, "RPBE": 0.41, "range": "0.33 eV, 169% of their mean size (0.08 eV without RPBE)"}, "reaction_energy_eV": {"rev-vdW-DF2": -3.33, "r²SCAN+rVV10": -3.71, "optB88-vdW": -3.31, "RPBE": -3.09, "range": "0.62 eV, 18% of their mean size (0.40 eV without RPBE)", "signs": "agree"}, "rates": {"about": "By transition-state theory, at kT/h over the highest in free energy of the top and the two sides, with no tunnelling, diffusion or count of equivalent paths. Where two fragments meet, a constant is per site, and is to be multiplied by both coverages. The adsorbate's atoms vibrate harmonically on a rigid slab, with imaginary modes and those under 50 cm⁻¹ raised to that, which understates the entropy of what is loosely bound.", "°C": [200, 300, 400], "forward": {"rev-vdW-DF2_zero_point_change_to_the_top_eV": -0.03, "rev-vdW-DF2_prefactor_over_the_top_at_300_°C_per_s": "4.2e+12", "log10_rate_constant_per_s": {"rev-vdW-DF2": [11.2, 11.5, 11.7], "r²SCAN+rVV10": [12.0, 12.1, 12.2], "optB88-vdW": [11.4, 11.7, 11.8], "RPBE": [8.5, 9.3, 9.8], "range": [3.5, 2.8, 2.4], "range_without_RPBE": [0.8, 0.6, 0.5]}}, "backward": {"rev-vdW-DF2_zero_point_change_to_the_top_eV": -0.02, "rev-vdW-DF2_prefactor_over_the_top_at_300_°C_per_s": "3.5e+12", "log10_rate_constant_per_s": {"rev-vdW-DF2": [-24.4, -17.9, -13.4], "r²SCAN+rVV10": [-27.6, -20.6, -15.6], "optB88-vdW": [-23.9, -17.5, -13.0], "RPBE": [-24.5, -18.0, -13.4], "range": [3.7, 3.1, 2.6], "range_without_RPBE": [3.7, 3.1, 2.6]}}}, "in_rev-vdW-DF2": {"apart": {"RhF6*": "F to 1 Rh (×3)", "Al*": "Al to 3 Rh", "AlF*": "Al to 3 Rh", "RhF5*": "Rh to 2 Rh; F to 1 Rh (×4)"}, "along_the_path": {"before": {"eV_against_the_top_on_the_structures_mesh": -0.35, "parting_Rh1–F3_Å": 1.87, "forming_F3–Al8_Å": 5.11, "bonded": "F to 1 Rh (×3); Al to 3 Rh"}, "top": {"eV_against_the_top_on_the_structures_mesh": 0.0, "parting_Rh1–F3_Å": 1.91, "forming_F3–Al8_Å": 3.45, "bonded": "Rh to 1 Rh; F to 2 Rh; F to 1 Rh (×2); Al to 3 Rh"}, "after": {"eV_against_the_top_on_the_structures_mesh": -2.99, "parting_Rh1–F3_Å": 4.37, "forming_F3–Al8_Å": 1.66, "bonded": "F to 1 Rh (×2); Al to 3 Rh"}}, "at_the_top": {"bonds_to_the_slab_Å": {"Rh1–Rh(s)": [3.05], "F2–Rh(s)": [2.25, 2.31], "F5–Rh(s)": [2.08], "F7–Rh(s)": [2.09], "Al8–Rh(s)": [2.4, 2.45, 2.48]}, "own_bonds_Å": {"Rh1–F2": 2.12, "Rh1–F3": 1.91, "Rh1–F4": 1.87, "Rh1–F5": 2.09, "Rh1–F6": 1.86, "Rh1–F7": 2.03}, "bader_charge_e": -0.28, "bader_charges_e": {"Rh1": 1.73, "F2": -0.62, "F3": -0.56, "F4": -0.49, "F5": -0.6, "F6": -0.47, "F7": -0.59, "Al8": 1.31}, "work_function_eV": {"clean": 5.43, "with_it": 7.07}, "d_band_centre_of_the_bonded_atoms_when_clean_eV": -1.77, "moment_of_the_cell_μB": 0.32, "largest_move_of_a_slab_atom_Å": 0.08, "wavenumbers_cm-1": "48i 33 53 68 86 117 134 157 166 173 194 199 208 238 261 290 311 334 347 391 404 550 601 620", "structure_Å": "Rh1 0.00 0.00 2.93; F2 -1.71 -0.26 1.70; F3 -0.75 1.68 3.43; F4 -1.17 -0.98 4.01; F5 1.53 1.03 1.95; F6 1.35 0.02 4.21; F7 0.75 -1.72 2.15; Al8 -3.17 3.59 1.87; Rh(s) -0.53 0.58 -0.02; Rh(s) -1.91 -1.80 0.00; Rh(s) 2.15 0.58 0.02; Rh(s) 0.82 -1.79 0.06; Rh(s) -4.65 2.88 0.05; Rh(s) -3.23 5.26 0.05; Rh(s) -1.83 2.88 0.00"}}, "notes": ["RhF6* is taken as it lands from the gas, with no full bond from its Rh to the slab. A form with one may be much lower, and may be the one in which it lands on another face."], "doubts": ["Some of these results are doubtful; see the notes after them."], "notes_on_the_results": {"doubts": ["RhF6* has a moment, but r²SCAN+rVV10 would make the whole slab a magnet. So that method ran without spin, and its energy includes rev-vdW-DF2's change with spin, of -0.07 eV.", "The top has a moment, but r²SCAN+rVV10 would make the whole slab a magnet. So that method ran without spin, and its energy includes rev-vdW-DF2's change with spin, of -0.00 eV.", "The minimum just before the top, with the reactants side by side, lies 0.18 eV below them apart, so the barrier from there is that much higher."]}, "run_times": ["a search for a fragment's poses with the learned potential PET-MAD (71 atoms): 843 s on 16 vCPUs (AMD EPYC).", "a search for a step's saddles with the learned potential PET-MAD (72 atoms): 1,222 s on 16 vCPUs (Intel Xeon).", "rev-vdW-DF2 search for a saddle and its ends in our DFT code, with the learned potential PET-MAD choosing the steps (72 atoms): 3,367 s on 16 vCPUs (Intel Xeon).", "rev-vdW-DF2 relaxation of a slab in our DFT code (64 atoms): 27 s on 16 vCPUs (AMD EPYC).", "rev-vdW-DF2 single point on a slab in our DFT code, with a search for lower electronic states, 4 runs (64 to 72 atoms): 18 to 389 s each on 16 vCPUs (AMD EPYC).", "r²SCAN+rVV10 single point on a slab in our DFT code, with a search for lower electronic states, 2 runs (64 to 72 atoms): 101 to 376 s each on 16 vCPUs (AMD EPYC, Intel Xeon).", "optB88-vdW single point on a slab in our DFT code, with a search for lower electronic states, 2 runs (64 to 72 atoms): 40 to 303 s each on 16 vCPUs (AMD EPYC).", "RPBE single point on a slab in our DFT code, with a search for lower electronic states, 2 runs (64 to 72 atoms): 29 to 236 s each on 16 vCPUs (AMD EPYC).", "searches for saddles and their ends with a learned potential, and not DFT (72 atoms): 54 s on one shared H100.", "rev-vdW-DF2 force constants of an adsorbate by finite differences in our DFT code, 2 runs (72 atoms): 755 to 899 s each on 16 vCPUs (AMD EPYC, Intel Xeon)."]}